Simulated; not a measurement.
{"formula": "EuLuCuS3", "space_group": "Cmcm", "property": "band gap", "method": {"name": "HSE06, without phonons or spin–orbit coupling", "program": "our DFT code", "known_error": "In our tests on three rock-salt chalcogenides of divalent europium, HSE06's gap was 1 to 1.5 eV narrower than the measured one, and we have no test on its other compounds."}, "notes": ["The least direct gap is taken within one spin.", "With divalent europium this gap depends on the code: VASP's is usually about 0.3 eV narrower than our DFT code's.", "HSE06 with spin–orbit coupling isn't set up here for magnets.", "Coordinates of k are in the reciprocal axes of the conventional cell.", "The remaining notes are on the crystal's structure and ground state.", "r²SCAN can make the volume of a compound of divalent Eu 5% too small.", "r²SCAN puts europium's filled 4f states too high, so the real gap may be much wider than r²SCAN's.", "r²SCAN can choose the wrong magnetic order, or give one to a crystal that really has none."], "caution": "The crystal's structure or ground state is in some doubt; see the notes after the results.", "values": {"band_gap_eV": 1.53, "gap_type": "indirect", "valence_top_at": "Γ", "conduction_bottom_at": "zone-boundary point k = (0, 1, 0)", "least_direct_gap_eV": 1.59, "least_direct_gap_at": "zone-boundary point k = (0, 1, 0)", "band_gap_with_spin_orbit_eV": null}, "structure": {"cell": {"a": 3.863, "b": 12.779, "c": 9.981}, "sites": [["Eu", "4c", 0, 0.2504, 0.25], ["Lu", "4a", 0, 0, 0], ["Cu", "4c", 0, 0.5269, 0.25], ["S", "4c", 0, 0.9225, 0.25], ["S", "8f", 0, 0.3631, 0.5664]], "relaxed_in": "r²SCAN", "starting_structure": "a calculated one from the Materials Project"}, "ground_state": {"method": "r²SCAN", "program": "our DFT code", "energy_above_hull_meV_per_atom": 0, "band_gap_eV": 0.21, "magnetic_order": "ferromagnetic", "kind_of_order_is_decided_in_this_method": false}, "notes_on_the_results": {"notes": ["Both edges belong to the majority spin.", "The remaining notes are on the crystal's structure and ground state.", "The magnetic order is undecided, since the lowest states are too close to rank with confidence."]}, "run_times": {"this_property": ["Our DFT code, HSE06 single point with band energies (12 atoms, 48 k-points, bands at 3 k-points, spin-polarised): 43 s on 16 vCPUs (AMD EPYC 9R45)."]}}